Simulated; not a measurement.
{"formula": "YPdBC", "space_group": "P4/nmm", "property": "orbital make-up of the electronic states", "method": {"name": "r²SCAN, with Löwdin's projections of the states", "program": "our DFT code", "known_error": "In our tests on 61 crystals, our DFT code and VASP agreed within 0.05 eV on a centre and 1 point on a share nine times in ten, but another choice of orbitals often changes a share by 10 to 60% of itself, and typically moves a centre by 0.1 eV, or by 0.3 for an early metal's d and 0.7 for a metal's p."}, "notes": ["Our DFT code projects the states on free atoms' orbitals, made orthogonal by Löwdin's method, and our own script averages over energy, so counts and shares are approximate.", "A shell's centre is the mean energy of the middle 80% of its filled states, over all its element's atoms, and its marks are the means around their 10% and 90% points. Its count includes its share of the bonds, so a formally empty shell has one too.", "Energies are from the Fermi level, and states are counted down to −12 eV, or −17 for Y 4d, B 2p and C 2p. A shell may have gaps between its marks, so its centre is a mean and needn't be a level. Weight in a distant band can pull a mark far out, and the centre too.", "Densities of states are of both spins, and are converged to about 5%, except beside narrow peaks and in dips. Those at the Fermi level are averaged over about 0.1 eV, so beside a steep edge they take in its tail.", "The rest of the states lies in shells that aren't named, such as most elements' outer s, or in no orbital, as between the atoms. Most metals' empty p shells aren't projected on, so their neighbours' counts and shares take in part of that weight.", "The d shell of Y is wide enough to take in part of the neighbours' states, so its weight in the filled states and at the Fermi level can be too high."], "structure": {"origin_choice": 2, "cell": {"a": 3.74, "c": 7.767}, "sites": [["Y", "2c", 0.25, 0.25, 0.3409], ["Pd", "2a", 0.75, 0.25, 0], ["B", "2c", 0.25, 0.25, 0.8384], ["C", "2c", 0.25, 0.25, 0.6493]], "relaxed_in": "r²SCAN", "starting_structure": "a calculated one from the Alexandria database"}, "values": {"filled_shells": {"Y 4d": {"electrons_per_atom": 1.8, "centre_eV": null, "lower_mark_eV": null, "upper_mark_eV": -1.1}, "Pd 4d": {"electrons_per_atom": 9.1, "centre_eV": -4.04, "lower_mark_eV": -6.5, "upper_mark_eV": -2.0}, "B 2p": {"electrons_per_atom": 2.4, "centre_eV": null, "lower_mark_eV": null, "upper_mark_eV": -1.7}, "C 2p": {"electrons_per_atom": 3.4, "centre_eV": -2.96, "lower_mark_eV": -5.9, "upper_mark_eV": -1.4}}, "states_at_the_fermi_level_per_eV_per_atom": 0.19, "mean_states_per_eV_per_atom_in_ranges_from_the_fermi_level": {"−1.5 to 0 eV": 0.23, "−0.3 to 0 eV": 0.16, "0 to 0.3 eV": 0.2, "0 to 1.5 eV": 0.29}, "shares_at_the_fermi_level_percent": {"Y 4d": 33, "B 2p": 20, "Pd 4d": 16, "C 2p": 14, "the rest": 17}, "states_at_the_fermi_level_per_eV_per_atom_of_its_element": {"Y 4d": 0.25, "Pd 4d": 0.12, "B 2p": 0.16, "C 2p": 0.11}}, "ground_state": {"method": "r²SCAN", "program": "our DFT code", "energy_above_hull_meV_per_atom": 52, "magnetic_order": "none"}, "notes_on_the_results": {"notes": ["Part of Y 4d lies far down, among the s bands, which pull its lower mark down to −9.5 eV, and can pull its centre too, which comes out at −3.34 eV, so neither is given as a value.", "Part of B 2p lies far down, among the s bands, which pull its lower mark down to −9.3 eV, and can pull its centre too, which comes out at −4.96 eV, so neither is given as a value.", "Within 1.5 eV of the Fermi level the density of states, per eV and atom and averaged over about 0.1 eV, is highest (0.47) at the lower end of that range. Within 1.5 eV of the Fermi level it is lowest (0.13) at −0.40 eV."]}, "run_times": {"this_property": ["Our DFT code, r²SCAN single point with density of states (8 atoms, 500 k-points, 2,916-point k-mesh for the density of states): 10 s on 16 vCPUs (AMD EPYC)."]}}